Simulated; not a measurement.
{"formula": "Y4PSeS2", "space_group": "P2/m", "property": "plasma frequency and Fermi velocity", "method": {"name": "r²SCAN", "program": "The DFT code and BoltzTraP2 26.3.1", "known_error": "In our tests on 28 metals, its plasma frequencies missed the measured ones by 13% in the median and were mostly too high, most of all in the magnets Fe and FeSn, at 1.7 and 2.6 times the measured."}, "notes": ["BoltzTraP2 interpolated the bands from 13424 irreducible k-points. The sums over the Fermi surface are at 300 K, without spin–orbit coupling. The plasma frequency is Drude's, unscreened. All electrons are taken to have one mean free path λ, which isn't calculated. Correlations that make electrons heavier are left out."], "structure": {"cell": {"a": 6.858, "b": 3.973, "c": 6.937, "beta": 109.38}, "sites": [["Y", "2m", 0.258, 0, 0.768], ["Y", "2n", 0.2477, 0.5, 0.2358], ["P", "1a", 0, 0, 0], ["Se", "1f", 0, 0.5, 0.5], ["S", "1e", 0.5, 0.5, 0], ["S", "1g", 0.5, 0, 0.5]], "relaxed_in": "r²SCAN", "starting_structure": "a calculated one from the Alexandria database"}, "values": {"plasma_frequency_eV": 4.61, "rms_fermi_velocity_1e5_m_per_s": 7.06, "resistivity_times_mean_free_path_1e-16_ohm_m2": 17.2, "lowest_plasma_frequency_eV": 3.89, "highest_plasma_frequency_eV": 4.98, "resistivity_times_mean_free_path_along_best_axis_1e-16_ohm_m2": 15.1, "resistivity_times_mean_free_path_along_worst_axis_1e-16_ohm_m2": 23.1}, "ground_state": {"method": "r²SCAN", "program": "dft", "energy_above_hull_meV_per_atom": 11, "magnetic_order": "none"}, "notes_on_the_results": {"notes": ["The plasma frequency is 4.98 eV at 4° from a, 4.88 along b and 3.89 at 4° from the normal to the ab plane, with a root mean square of 4.61. On their own k-mesh, these sums have 0.36 states per eV and atom at the Fermi level.", "The resistivity times λ is 15.1 × 10⁻¹⁶ Ω m² at 3° from a, 15.4 along b and 23.1 at 3° from the normal to the ab plane, with a harmonic mean of 17.2."]}, "run_times": {"this_property": ["r²SCAN single point with band energies, 18 runs (8 atoms, 250 k-points): from 9 s (bands at 113 k-points) to 33 s (bands at 2,358 k-points) on 16 vCPUs (AMD EPYC), summing to 6.3 min.", "BoltzTraP2, band interpolation and Boltzmann transport, 4 runs (8 atoms, 4 bands): from 7 s (113 irreducible k-points) to 40 s (2,358 irreducible k-points) on 4 vCPUs (AMD EPYC), summing to 65 s.", "BoltzTraP2, band interpolation and Boltzmann transport, 2 runs (8 atoms, 4 bands): 2.6 min (6,360 irreducible k-points) and 11 min (13,424 irreducible k-points) on 32 vCPUs.", "Together these used 8.9 vCPU-hours."]}}